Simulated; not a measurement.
{"formula": "HfAu3", "space_group": "Pmmn", "property": "relaxed structure and ground state", "method": {"name": "HSEsol", "program": "dft", "in_general": "The crystal is relaxed with density functional theory in a plane-wave PAW code, using HSEsol, a hybrid of PBEsol with a quarter of exact exchange at short range, with spin. DFT starts from a learned potential's guess (PET-MAD or PET-OMat) where that lies near the starting structure, and from the starting structure too where the guess goes far. A few collinear magnetic orders are tried wherever a moment survives, and the relaxation keeps the starting symmetry unless such an order lowers it. All this is at 0 K, for perfectly ordered crystals, without zero-point energy, spin–orbit coupling, a Hubbard U or long-range dispersion forces. Here r²SCAN relaxes each crystal first and searches its magnetic orders. HSEsol then relaxes it again on a coarser k-mesh, and its energy is corrected to the usual mesh by the change that r²SCAN shows between the two. In HSE06, where we tested it, that leaves an error of about 2 meV per atom in an insulator, and up to 20 in a metal. Where both functionals give a crystal no moments and a gap of over 0.15 eV, and r²SCAN shows that the coarser mesh displaces its structure, that is corrected in the same way.", "caveats": ["HSEsol keeps HSE06's screening length, which HSE06's authors chose partly by its agreement with 13 solids' measured band gaps."]}, "notes": ["HSEsol began from r²SCAN's result, and ran on a coarser k-mesh. Its energy is corrected to the usual mesh by the change that r²SCAN shows between the two, which in a metal leaves it uncertain by 5 to 20 meV per atom."], "structure": {"origin_choice": 2, "cell": {"a": 4.802, "b": 5.973, "c": 4.877}, "sites": [["Hf", "2a", 0.25, 0.25, 0.1594], ["Au", "2b", 0.25, 0.75, 0.1571], ["Au", "4e", 0.25, 0.5026, 0.6628]], "relaxed_in": "HSEsol", "starting_structure": "a calculated one from the Materials Project", "before_relaxation": {"space_group": "Pmmn", "origin_choice": 2, "cell": {"a": 4.835, "b": 6.029, "c": 4.912}, "sites": [["Hf", "2a", 0.25, 0.25, 0.1597], ["Au", "2b", 0.25, 0.75, 0.1541], ["Au", "4e", 0.25, 0.5019, 0.6632]]}}, "values": {"volume_Å3_per_atom": 17.48, "density_g_per_cm3": 18.27, "formation_energy_eV_per_atom": -0.52, "band_gap_eV": 0.0, "magnetic_order": "none"}, "notes_on_the_results": {"notes": ["Relaxed HfAu₃: space group Pmmn, 8 atoms in the primitive cell, 17.48 Å³ per atom, 18.27 g/cm³", "Neighbours: Hf has 12 Au at 2.85 to 2.99 Å [anticuboctahedron]. Au1 has 8 Au (2 at 2.83, 2 at 2.88 and 4 at 2.97 Å) and 4 Hf (2 at 2.85 and 2 at 2.99 Å) [anticuboctahedron]. Au2 has 8 Au at 2.83 to 3.02 Å and 4 Hf (1 at 2.85, 1 at 2.88 and 2 at 2.95 Å) [anticuboctahedron].", "Formation energy: −0.520 eV per atom, from hcp Hf (space group P6_3/mmc) and fcc Au (space group Fm-3m).", "Magnetism: no moments. No lower state with moments came from a search in r²SCAN.", "r²SCAN had relaxed the crystal to 17.96 Å³ per atom.", "Band gap (HSEsol): none, so it is a metal."]}, "run_times": {"this_calculation": ["r²SCAN single point, 12 runs (8 atoms): from 6 s (100 k-points) to 23 s (200 k-points, spin-polarised, light settings) on 4 vCPUs (AMD EPYC), summing to 2.8 min.", "r²SCAN single point, 4 runs (16 atoms, spin-polarised, light settings): from 13 s (108 k-points) to 17 s (120 k-points) on 16 vCPUs (AMD EPYC), summing to 62 s.", "r²SCAN relaxation (8 atoms, 240 k-points, 5 steps): 11 s on 16 vCPUs (AMD EPYC).", "HSEsol relaxation (8 atoms, 100 k-points, 6 steps): 5.7 min on 16 vCPUs (AMD EPYC).", "Together these used 2.0 vCPU-hours."]}}